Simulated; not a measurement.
{"formula": "La4RhO7", "space_group": "C2/m", "property": "relaxed structure and formation energy", "method": {"name": "r²SCAN", "program": "dft", "known_error": "On oxides and halides in our tests, it missed measured formation enthalpies by 0.07 eV per atom and volumes by 1% on average. Its competing phases and elements may have used any of our builds. Put on one zero, their energies agreed within 0.13 meV per atom in nine of ten, but about one magnetic run in fifty ended in another state."}, "notes": ["A learned potential took the relaxation's first steps, and DFT finished it. No distortion of lower symmetry was looked for, except any that an order of spins or orbitals brings, so the crystal may be unstable against one.", "The hull is built from a list of measured and predicted phases of these elements, in the same method. Most of those were relaxed by a learned potential and then loosely by DFT, which in a few left the potential's cell as it was.", "In our tests the cohesive energies of 22 transition metals missed by 0.4 eV per atom on average, and a compound carries its elements' errors in proportion.", "The states at the Fermi level are averaged over about 0.1 eV.", "A label such as La1 counts that element's sites, in the structure's order.", "The formation energy is relative to double hcp La, fcc Rh and O₂ molecules.", "Our list of phases has no other structure of this formula, so none was compared.", "Without a U, r²SCAN can turn an insulating oxide or halide with moments into a metal.", "The calculation leaves out spin–orbit coupling, which is strong on Rh, and can change or remove the moments, and with them the order and any gap.", "r²SCAN can give a metal moments that are too large, or that the real one lacks, and can choose the wrong order."], "caution": "Some of these results are doubtful; see the notes after them.", "structure": {"cell": {"a": 13.571, "b": 3.972, "c": 9.44, "beta": 133.15}, "sites": [["La", "4i", 0.2504, 0, 0.841], ["La", "4i", 0.4162, 0, 0.6142], ["Rh", "2a", 0, 0, 0], ["O", "2b", 0, 0.5, 0], ["O", "4i", 0.0896, 0, 0.8932], ["O", "4i", 0.2047, 0, 0.5564], ["O", "4i", 0.3717, 0, 0.3081]], "relaxed_in": "r²SCAN", "before_relaxation": {"source": "a calculated one from the Alexandria database", "space_group": "C2/m", "cell": {"a": 13.634, "b": 3.96, "c": 9.57, "beta": 133.16}, "sites": [["La", "4i", 0.2487, 0, 0.8391], ["La", "4i", 0.4153, 0, 0.6109], ["Rh", "2a", 0, 0, 0], ["O", "2b", 0, 0.5, 0], ["O", "4i", 0.0932, 0, 0.8954], ["O", "4i", 0.2052, 0, 0.5573], ["O", "4i", 0.3732, 0, 0.3121]]}}, "values": {"formation_energy_eV_per_atom": -3.19, "energy_above_hull_meV_per_atom": 31, "cohesive_energy_eV_per_atom": 6.61, "band_gap_eV": 0.0, "states_at_fermi_level_per_eV_per_atom": 0.09, "unenhanced_sommerfeld_coefficient_mJ_per_K2_per_mol_of_atoms": 0.22, "density_g_per_cm3": 6.89, "volume_Å3_per_atom": 15.47, "magnetic_order": "ferromagnetic", "kind_of_order_is_decided_in_this_method": false, "net_moment_μB_per_formula_unit": 1.0, "dimensions_of_bonding": 3, "is_polar": false, "nearest_neighbours_Å": {"Rh–O": 1.99, "La–O": 2.31}, "neighbours": {"La1": "7 O at 2.31 to 2.74 Å and 2 Rh at 3.27 Å [1 more O at 3.50 Å]", "La2": "8 O at 2.37 to 2.98 Å [LaO₈ cube]", "Rh": "4 O (2 at 1.99 and 2 at 2.04 Å) and 4 La at 3.27 Å [RhO₄ square]", "O1": "2 Rh at 1.99 Å (180° apart) and 4 La (2 at 2.60 and 2 at 2.98 Å)", "O2": "1 Rh at 2.04 Å and 5 La (1 at 2.54, 2 at 2.74 and 2 at 2.82 Å)", "O3 and O4": "4 La at 2.31 to 2.53 Å"}, "shortest_distances_of_other_pairs_Å": {"La–La": 3.6, "Rh–Rh": 3.97}, "lowest_mixture_of_other_formulas": [{"formula": "La2O3", "space_group": "P-3m1", "share_of_atoms": 0.694, "formation_energy_eV_per_atom": -3.683, "structure_is_from": "the Materials Project"}, {"formula": "LaRhO3", "space_group": "Pnma", "share_of_atoms": 0.278, "formation_energy_eV_per_atom": -2.389, "structure_is_from": "the Materials Project"}, {"formula": "Rh", "share_of_atoms": 0.028}], "energy_above_that_mixture_meV_per_atom": 31}, "notes_on_the_results": {"notes": ["Through its 7 O, La1 shares a face with 1 La, edges with 9 La and 2 Rh, and corners with 3 La and 1 Rh. Through its 8 O, La2 shares a face with 1 La, edges with 10 La and 2 Rh, and corners with 3 La. Through its 4 O, Rh shares edges with 8 La, and corners with 2 La and 2 Rh (Rh–O–Rh 180°).", "The relaxed crystal is itself among the listed phases, one from Alexandria.", "The magnetic order is undecided, since the lowest states are too close to rank with confidence."]}, "run_times": {"relaxation_and_ground_state": ["The learned potential PET-MAD, first guess at the structure, which DFT may not use (12 atoms): 15 s on 4 vCPUs (AMD EPYC).", "r²SCAN single point, 12 runs: from 7 s (12 atoms, 120 k-points, light settings) to 1.8 min (24 atoms, 320 k-points, spin-polarised) on 4 vCPUs, summing to 7.9 min.", "r²SCAN single point (24 atoms, 72 k-points, spin-polarised, light settings): 3 s on one H100 GPU.", "r²SCAN relaxation (12 atoms, 225 k-points, spin-polarised, 6 steps): 38 s on 4 vCPUs (Intel Xeon 6975P-C).", "r²SCAN single point with band energies (12 atoms, 640 k-points, bands at 368 k-points, spin-polarised): 30 s on 16 vCPUs (AMD EPYC).", "r²SCAN single point with band energies (12 atoms, 640 k-points, bands at 27 k-points, spin-polarised): 57 s on 4 vCPUs (Intel Xeon 6975P-C).", "Together these used 47 vCPU-minutes and 3 s of an H100."]}}